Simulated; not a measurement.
{"formula": "Sr3CaMn2Ti2O12", "space_group": "Cmm2", "property": "magnetic ground state among collinear orders", "method": {"name": "r²SCAN+U (U = 1.7 eV on Mn and 1.4 eV on Ti)", "program": "dft", "known_error": "On oxides and halides with a U in our tests, it told rightly whether a magnet has a net moment or is an antiferromagnet in 158 of 184, missed measured ordered moments by 0.3 μB on average, and gave an order to 10 of 11 that really have none. Its competing phases and elements may have used any of our builds. Put on one zero, their energies agreed within 0.13 meV per atom in nine of ten, but about one magnetic run in fifty ended in another state."}, "notes": ["The moments are spins alone, and a site's is that within a sphere whose radius is about 0.4 of its atom's shortest bond.", "A label such as Mn1 counts that element's sites, in the structure's order.", "In our tests on oxides, the gap in r²SCAN with a U missed measured ones by 0.5 eV on average, and was about as often too wide as too narrow."], "caution": "Some of these results are doubtful; see the notes after them.", "values": {"magnetic_order": "ferrimagnetic", "kind_of_order_is_decided_in_this_method": true, "net_moment_μB_per_formula_unit": 3.0, "magnetisation_T": 0.15, "site_moments_μB": {"Mn1": -2.54, "Mn2": 2.52, "Mn3": 2.52}, "list_of_orders": [{"order": "the ground state's order (spins opposed in all of the Mn1–Mn2 pairs at 3.83 Å, all of the Mn1–Mn3 pairs at 3.84 Å, all of the Mn1–Mn2 pairs at 3.86 Å and none of the Mn3–Mn3 pairs at 5.43 Å)", "energy_meV_per_magnetic_atom": -31}, {"order": "spins opposed in none of the Mn1–Mn2 pairs at 3.83 Å, all of the Mn1–Mn3 pairs at 3.84 Å, all of the Mn1–Mn2 pairs at 3.86 Å and none of the Mn3–Mn3 pairs at 5.43 Å", "energy_meV_per_magnetic_atom": -31}, {"order": "spins opposed in all of the Mn1–Mn2 pairs at 3.83 Å, all of the Mn1–Mn3 pairs at 3.84 Å, none of the Mn1–Mn2 pairs at 3.86 Å and none of the Mn3–Mn3 pairs at 5.43 Å", "energy_meV_per_magnetic_atom": -29}, {"order": "parallel spins", "energy_meV_per_magnetic_atom": 0}]}, "structure": {"cell": {"a": 10.861, "b": 10.862, "c": 7.679}, "sites": [["Sr", "4d", 0.2474, 0, 0], ["Sr", "4d", 0.2478, 0, 0.4951], ["Sr", "4e", 0, 0.2476, -0.0006], ["Ca", "4e", 0, 0.2429, 0.4895], ["Mn", "2a", 0, 0, 0.2483], ["Mn", "2a", 0, 0, 0.7453], ["Mn", "4c", 0.25, 0.25, 0.2484], ["Ti", "2b", 0, 0.5, 0.249], ["Ti", "2b", 0, 0.5, 0.7455], ["Ti", "4c", 0.25, 0.25, 0.7445], ["O", "2a", 0, 0, 0.4973], ["O", "2a", 0, 0, 0.9998], ["O", "2b", 0, 0.5, 0.4972], ["O", "2b", 0, 0.5, 0.9996], ["O", "4c", 0.25, 0.25, 0.003], ["O", "4c", 0.25, 0.25, 0.4935], ["O", "8f", 0.1219, 0.1234, 0.7448], ["O", "8f", 0.123, 0.1259, 0.2526], ["O", "8f", 0.1254, 0.3742, 0.7469], ["O", "8f", 0.1267, 0.372, 0.251]], "relaxed_in": "r²SCAN+U (U = 1.7 eV on Mn and 1.4 eV on Ti)", "starting_structure": "a calculated one from the Materials Project"}, "ground_state": {"method": "r²SCAN+U", "program": "dft", "energy_above_hull_meV_per_atom": 28}, "notes_on_the_results": {"notes": ["By their coarse meshes of k-points, the list's energies can be several meV off.", "Spins are opposed in all of the Mn1–Mn2 pairs at 3.82 Å and in all of the Mn1–Mn3 pairs at 3.84 Å. The pairs that O bridges at over 140° are Mn–O–Mn at 3.82 to 3.86 Å (178 to 180°), all opposed.", "This is the lowest state found from 24 collinear starts. The list's distances and energies, per Mn, are from rougher runs with fewer k-points, on the structure relaxed from parallel spins. With the two compared states relaxed and with the full k-points, this state lies 35 meV per Mn below parallel spins. The list leaves out further states, from −29 up. In the list, the state at 0 is a metal."]}}